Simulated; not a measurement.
{"material": "amorphous Si₀.₇Ta₀.₃O₁.₈₄N₀.₂ on 4H-SiC", "family": "amorphous insulators on GaN and silicon carbide", "design": {"channel": "4H-SiC", "host": "Si", "guest": "Ta", "share": 0.3, "nitrogen": 0.1}, "what": "one periodic stack of amorphous Si₀.₇Ta₀.₃O₁.₈₄N₀.₂ and 4H-SiC(0001), with two interfaces", "formula": "Ta10C120H24N8O73Si144", "method": "Quenched from the melt with the learned potential PET-MAD, and partly relaxed in r²SCAN with the channel's inner planes held. The barriers use this stack's line-up, HSE06 edges for the channel, and dielectric-dependent PBE0 edges for the vibrating glass. The channel is two mirrored halves, whose backs are capped with hydrogen and face each other across a gap.", "check_against_measurements": {"summary": "Barriers for holes were compared with 18 photoemission values from three groups, mostly of simple oxides on GaN. A change of insulator within one group's values was 0.63 eV off, against 1.03 eV for predicting no change, but among the metal oxides alone it was hardly better than predicting no change. Barriers for electrons failed the same check (1.6 eV off, no better than no change), and oxynitrides, the interface's own dipole and the other properties are unchecked.", "properties": {"barrier for holes": {"bar": "missed, with an error in a change of 0.63 eV, where 0.5 was allowed and predicting no change gives 1.03", "least_change_taken_as_resolved": "0.65 eV"}}, "failed": {"barrier for electrons": "an error in a change of 1.63 eV, against a bar of 0.50 and 1.60 for predicting no change"}}, "known_limit": "Against 12 measured cases on GaN and SiC, ten of this method's conduction edges were within about 0.8 eV, as often high as low. MgO's was about 3 eV too low, and that of an oxide of Al and Ti 1.5 eV too high. So a change in the barrier for electrons between insulators was no better than predicting none.", "caveats": ["By our own rule, a cell is partly crystallised if its cations' strongest Bragg peak is over half a perfect crystal's. Glassy ones have 0.15 to 0.4 of it, and some lie between.", "The hybrid's gaps of these glasses can miss those of real films by about 2 eV either way. Silica's is 9.9 eV against a measured 8.9 (Afanas'ev and Stesmans, 2000), and MgO's barriers on GaN are 2.3 eV for holes and 0.1 for electrons, against a measured 1.2 and 2.8 (Supardan and colleagues, 2019)."], "against_photoemission": "This very pair wasn't compared. In the check's SiO₂ on 4H-SiC, the insulator's conduction edge over the channel's valence edge is 0.13 eV above one group's measured value, and the barrier for holes is 0.88 eV above one group's measured value. Nitrogen moves the valence edge, and this design may miss by another amount.", "quench_ps": 13.8, "partly_crystallised": false, "strongest_bragg_peak_of_the_cations": 0.221, "barriers_ev": {"electrons": 1.429, "holes": 2.002}, "r2scan_gap_at_one_k_point_ev": 1.683, "largest_force_left_ev_angstrom": 0.137, "structure_from_learned_potential": {"lattice_angstrom": [[9.228, 5.328, 0.0], [-9.228, 5.328, 0.0], [0.0, 0.0, 46.024]], "sites_fractional": [["Si", 0.0003, 0.5072, 0.5922], ["Si", 0.1703, 0.84, 0.5949], ["Si", 0.0038, 0.0093, 0.5957], ["Si", 0.1672, 0.3354, 0.5946], ["Si", 0.3292, 0.6642, 0.5938], ["Si", 0.3367, 0.1682, 0.5935], ["Si", 0.5017, 0.501, 0.5956], ["Si", 0.6587, 0.8386, 0.597], ["Si", 0.4995, 0.0026, 0.5947], ["Si", 0.6761, 0.3397, 0.5976], ["Si", 0.8329, 0.6802, 0.5959], ["Si", 0.8351, 0.175, 0.5939], ["C", 0.1674, 0.6724, 0.581], ["C", 0.335, 0.0024, 0.5801], ["C", 0.1694, 0.1709, 0.5811], ["C", 0.3347, 0.4997, 0.5816], ["C", 0.496, 0.8342, 0.5814], ["C", 0.506, 0.3366, 0.5828], ["C", 0.664, 0.6729, 0.5827], ["C", 0.8321, 0.0028, 0.5832], ["C", 0.6671, 0.1707, 0.5817], ["C", 0.8328, 0.5097, 0.582], ["C", 0.0026, 0.8408, 0.5826], ["C", 0.003, 0.3393, 0.5805], ["Si", 0.1671, 0.6682, 0.5401], ["Si", 0.3337, 0.0001, 0.54], ["Si", 0.1669, 0.1671, 0.5403], ["Si", 0.3337, 0.4995, 0.5405], ["Si", 0.4995, 0.8334, 0.5405], ["Si", 0.5017, 0.3339, 0.5411], ["Si", 0.6659, 0.6679, 0.5411], ["Si", 0.8326, 0.9999, 0.5412], ["Si", 0.6663, 0.1676, 0.5407], ["Si", 0.8323, 0.5017, 0.5408], ["Si", 0.0005, 0.8347, 0.5409], ["Si", 0.0006, 0.3341, 0.54], ["C", 0.1667, 0.5, 0.5272], ["C", 0.3333, 0.8333, 0.5272], ["C", 0.1667, 1.0, 0.5272], ["C", 0.3333, 0.3333, 0.5272], ["C", 0.5, 0.6667, 0.5272], ["C", 0.5, 0.1667, 0.5272], ["C", 0.6667, 0.5, 0.5272], ["C", 0.8333, 0.8333, 0.5272], ["C", 0.6667, 1.0, 0.5272], ["C", 0.8333, 0.3333, 0.5272], ["C", 0.0, 0.6667, 0.5272], ["C", 0.0, 0.1667, 0.5272], ["Si", 0.1667, 0.5, 0.486], ["Si", 0.3333, 0.8333, 0.486], ["Si", 0.1667, 1.0, 0.486], ["Si", 0.3333, 0.3333, 0.486], ["Si", 0.5, 0.6667, 0.486], ["Si", 0.5, 0.1667, 0.486], ["Si", 0.6667, 0.5, 0.486], ["Si", 0.8333, 0.8333, 0.486], ["Si", 0.6667, 1.0, 0.486], ["Si", 0.8333, 0.3333, 0.486], ["Si", 0.0, 0.6667, 0.486], ["Si", 0.0, 0.1667, 0.486], ["C", 0.1667, 0.6667, 0.4723], ["C", 0.3333, 0.0, 0.4723], ["C", 0.1667, 0.1667, 0.4723], ["C", 0.3333, 0.5, 0.4723], ["C", 0.5, 0.8333, 0.4723], ["C", 0.5, 0.3333, 0.4723], ["C", 0.6667, 0.6667, 0.4723], ["C", 0.8333, 0.0, 0.4723], ["C", 0.6667, 0.1667, 0.4723], ["C", 0.8333, 0.5, 0.4723], ["C", 0.0, 0.8333, 0.4723], ["C", 0.0, 0.3333, 0.4723], ["Si", 0.1667, 0.6667, 0.4313], ["Si", 0.3333, 0.0, 0.4313], ["Si", 0.1667, 0.1667, 0.4313], ["Si", 0.3333, 0.5, 0.4313], ["Si", 0.5, 0.8333, 0.4313], ["Si", 0.5, 0.3333, 0.4313], ["Si", 0.6667, 0.6667, 0.4313], ["Si", 0.8333, 0.0, 0.4313], ["Si", 0.6667, 0.1667, 0.4313], ["Si", 0.8333, 0.5, 0.4313], ["Si", 0.0, 0.8333, 0.4313], ["Si", 0.0, 0.3333, 0.4313], ["C", 1.0, 0.5, 0.4178], ["C", 0.1667, 0.8333, 0.4178], ["C", 0.0, 0.0, 0.4178], ["C", 0.1667, 0.3333, 0.4178], ["C", 0.3333, 0.6667, 0.4178], ["C", 0.3333, 0.1667, 0.4178], ["C", 0.5, 0.5, 0.4178], ["C", 0.6667, 0.8333, 0.4178], ["C", 0.5, 1.0, 0.4178], ["C", 0.6667, 0.3333, 0.4178], ["C", 0.8333, 0.6667, 0.4178], ["C", 0.8333, 0.1667, 0.4178], ["Si", 1.0, 0.5, 0.3766], ["Si", 0.1667, 0.8333, 0.3766], ["Si", 0.0, 0.0, 0.3766], ["Si", 0.1667, 0.3333, 0.3766], ["Si", 0.3333, 0.6667, 0.3766], ["Si", 0.3333, 0.1667, 0.3766], ["Si", 0.5, 0.5, 0.3766], ["Si", 0.6667, 0.8333, 0.3766], ["Si", 0.5, 1.0, 0.3766], ["Si", 0.6667, 0.3333, 0.3766], ["Si", 0.8333, 0.6667, 0.3766], ["Si", 0.8333, 0.1667, 0.3766], ["C", 0.1667, 0.6667, 0.3629], ["C", 0.3333, 0.0, 0.3629], ["C", 0.1667, 0.1667, 0.3629], ["C", 0.3333, 0.5, 0.3629], ["C", 0.5, 0.8333, 0.3629], ["C", 0.5, 0.3333, 0.3629], ["C", 0.6667, 0.6667, 0.3629], ["C", 0.8333, 0.0, 0.3629], ["C", 0.6667, 0.1667, 0.3629], ["C", 0.8333, 0.5, 0.3629], ["C", 0.0, 0.8333, 0.3629], ["C", 0.0, 0.3333, 0.3629], ["H", 0.1667, 0.6667, 0.3397], ["H", 0.3333, 0.0, 0.3397], ["H", 0.1667, 0.1667, 0.3397], ["H", 0.3333, 0.5, 0.3397], ["H", 0.5, 0.8333, 0.3397], ["H", 0.5, 0.3333, 0.3397], ["H", 0.6667, 0.6667, 0.3397], ["H", 0.8333, 0.0, 0.3397], ["H", 0.6667, 0.1667, 0.3397], ["H", 0.8333, 0.5, 0.3397], ["H", 0.0, 0.8333, 0.3397], ["H", 0.0, 0.3333, 0.3397], ["Si", 0.0026, 0.5035, 0.0008], ["Si", 0.1716, 0.8366, 0.997], ["Si", 0.0013, 0.9987, 0.9994], ["Si", 0.1638, 0.3265, 0.9987], ["Si", 0.3303, 0.6637, 0.0012], ["Si", 0.3372, 0.1709, 0.0001], ["Si", 0.4952, 0.4962, 0.0019], ["Si", 0.6548, 0.8257, 0.9971], ["Si", 0.5077, 0.0081, 0.0006], ["Si", 0.6745, 0.3367, 0.0017], ["Si", 0.8274, 0.6626, 0.9999], ["Si", 0.8372, 0.1679, 0.9985], ["C", 0.1678, 0.6704, 0.0136], ["C", 0.3359, 0.0029, 0.0125], ["C", 0.1675, 0.1643, 0.0139], ["C", 0.3285, 0.4955, 0.0142], ["C", 0.4981, 0.8346, 0.0134], ["C", 0.5037, 0.3333, 0.0144], ["C", 0.6627, 0.6664, 0.0133], ["C", 0.8292, 0.9952, 0.0111], ["C", 0.6741, 0.1707, 0.0145], ["C", 0.8366, 0.5034, 0.0149], ["C", 0.9998, 0.8305, 0.0117], ["C", 0.0014, 0.3337, 0.013], ["Si", 0.1668, 0.6679, 0.0546], ["Si", 0.3333, 0.0002, 0.0542], ["Si", 0.1669, 0.1664, 0.0547], ["Si", 0.3318, 0.4987, 0.0549], ["Si", 0.5002, 0.8337, 0.0545], ["Si", 0.5004, 0.333, 0.0552], ["Si", 0.6661, 0.6674, 0.0545], ["Si", 0.8319, 0.9986, 0.0536], ["Si", 0.6685, 0.1675, 0.055], ["Si", 0.8341, 0.5008, 0.0553], ["Si", 0.0003, 0.8327, 0.0538], ["Si", 0.0002, 0.3332, 0.0543], ["C", 0.1667, 0.5, 0.0683], ["C", 0.3333, 0.8333, 0.0683], ["C", 0.1667, 1.0, 0.0683], ["C", 0.3333, 0.3333, 0.0683], ["C", 0.5, 0.6667, 0.0683], ["C", 0.5, 0.1667, 0.0683], ["C", 0.6667, 0.5, 0.0683], ["C", 0.8333, 0.8333, 0.0683], ["C", 0.6667, 1.0, 0.0683], ["C", 0.8333, 0.3333, 0.0683], ["C", 0.0, 0.6667, 0.0683], ["C", 0.0, 0.1667, 0.0683], ["Si", 0.1667, 0.5, 0.1094], ["Si", 0.3333, 0.8333, 0.1094], ["Si", 0.1667, 1.0, 0.1094], ["Si", 0.3333, 0.3333, 0.1094], ["Si", 0.5, 0.6667, 0.1094], ["Si", 0.5, 0.1667, 0.1094], ["Si", 0.6667, 0.5, 0.1094], ["Si", 0.8333, 0.8333, 0.1094], ["Si", 0.6667, 1.0, 0.1094], ["Si", 0.8333, 0.3333, 0.1094], ["Si", 0.0, 0.6667, 0.1094], ["Si", 0.0, 0.1667, 0.1094], ["C", 0.1667, 0.6667, 0.1231], ["C", 0.3333, 0.0, 0.1231], ["C", 0.1667, 0.1667, 0.1231], ["C", 0.3333, 0.5, 0.1231], ["C", 0.5, 0.8333, 0.1231], ["C", 0.5, 0.3333, 0.1231], ["C", 0.6667, 0.6667, 0.1231], ["C", 0.8333, 0.0, 0.1231], ["C", 0.6667, 0.1667, 0.1231], ["C", 0.8333, 0.5, 0.1231], ["C", 0.0, 0.8333, 0.1231], ["C", 0.0, 0.3333, 0.1231], ["Si", 0.1667, 0.6667, 0.1641], ["Si", 0.3333, 0.0, 0.1641], ["Si", 0.1667, 0.1667, 0.1641], ["Si", 0.3333, 0.5, 0.1641], ["Si", 0.5, 0.8333, 0.1641], ["Si", 0.5, 0.3333, 0.1641], ["Si", 0.6667, 0.6667, 0.1641], ["Si", 0.8333, 0.0, 0.1641], ["Si", 0.6667, 0.1667, 0.1641], ["Si", 0.8333, 0.5, 0.1641], ["Si", 0.0, 0.8333, 0.1641], ["Si", 0.0, 0.3333, 0.1641], ["C", 1.0, 0.5, 0.1777], ["C", 0.1667, 0.8333, 0.1777], ["C", 0.0, 0.0, 0.1777], ["C", 0.1667, 0.3333, 0.1777], ["C", 0.3333, 0.6667, 0.1777], ["C", 0.3333, 0.1667, 0.1777], ["C", 0.5, 0.5, 0.1777], ["C", 0.6667, 0.8333, 0.1777], ["C", 0.5, 1.0, 0.1777], ["C", 0.6667, 0.3333, 0.1777], ["C", 0.8333, 0.6667, 0.1777], ["C", 0.8333, 0.1667, 0.1777], ["Si", 1.0, 0.5, 0.2188], ["Si", 0.1667, 0.8333, 0.2188], ["Si", 0.0, 0.0, 0.2188], ["Si", 0.1667, 0.3333, 0.2188], ["Si", 0.3333, 0.6667, 0.2188], ["Si", 0.3333, 0.1667, 0.2188], ["Si", 0.5, 0.5, 0.2188], ["Si", 0.6667, 0.8333, 0.2188], ["Si", 0.5, 1.0, 0.2188], ["Si", 0.6667, 0.3333, 0.2188], ["Si", 0.8333, 0.6667, 0.2188], ["Si", 0.8333, 0.1667, 0.2188], ["C", 0.1667, 0.6667, 0.2325], ["C", 0.3333, 0.0, 0.2325], ["C", 0.1667, 0.1667, 0.2325], ["C", 0.3333, 0.5, 0.2325], ["C", 0.5, 0.8333, 0.2325], ["C", 0.5, 0.3333, 0.2325], ["C", 0.6667, 0.6667, 0.2325], ["C", 0.8333, 0.0, 0.2325], ["C", 0.6667, 0.1667, 0.2325], ["C", 0.8333, 0.5, 0.2325], ["C", 0.0, 0.8333, 0.2325], ["C", 0.0, 0.3333, 0.2325], ["H", 0.1667, 0.6667, 0.2558], ["H", 0.3333, 0.0, 0.2558], ["H", 0.1667, 0.1667, 0.2558], ["H", 0.3333, 0.5, 0.2558], ["H", 0.5, 0.8333, 0.2558], ["H", 0.5, 0.3333, 0.2558], ["H", 0.6667, 0.6667, 0.2558], ["H", 0.8333, 0.0, 0.2558], ["H", 0.6667, 0.1667, 0.2558], ["H", 0.8333, 0.5, 0.2558], ["H", 0.0, 0.8333, 0.2558], ["H", 0.0, 0.3333, 0.2558], ["Si", 0.512, 0.4815, 0.6659], ["O", 0.9431, 0.7389, 0.6806], ["O", 0.446, 0.0278, 0.7873], ["O", 0.6692, 0.6098, 0.6772], ["Si", 0.4568, 0.7256, 0.9423], ["O", 0.6816, 0.0346, 0.6756], ["O", 0.6428, 0.9528, 0.8007], ["Si", 0.7369, 0.4918, 0.9446], ["Si", 0.5505, 0.9128, 0.6553], ["O", 0.812, 0.6356, 0.7396], ["O", 0.0173, 0.0081, 0.9642], ["O", 0.6071, 0.6636, 0.7596], ["O", 0.8469, 0.2057, 0.6287], ["O", 0.3039, 0.6291, 0.6285], ["O", 0.5533, 0.2851, 0.815], ["N", 0.9778, 0.1457, 0.9091], ["Ta", 0.887, 0.3642, 0.6546], ["O", 0.1192, 0.1459, 0.8646], ["O", 0.0753, 0.1805, 0.7546], ["O", 0.5452, 0.0444, 0.9667], ["O", 0.6994, 0.1226, 0.9168], ["O", 0.0172, 0.0364, 0.6313], ["O", 0.1291, 0.6304, 0.775], ["O", 0.8286, 0.8987, 0.6768], ["O", 0.8303, 0.3874, 0.8212], ["O", 0.3484, 0.1947, 0.9638], ["Si", 0.2019, 0.6385, 0.8068], ["O", 0.0054, 0.5142, 0.9659], ["Ta", 0.2641, 0.2395, 0.7577], ["O", 0.0796, 0.6625, 0.7213], ["O", 0.5885, 0.4192, 0.926], ["O", 0.3837, 0.5039, 0.6789], ["O", 0.4255, 0.6028, 0.9186], ["Ta", 0.2849, 0.6034, 0.6687], ["Si", 0.3361, 0.1836, 0.689], ["O", 0.9824, 0.4033, 0.7399], ["Si", 0.7578, 0.67, 0.7716], ["O", 0.3364, 0.0473, 0.8372], ["Ta", 0.1281, 0.1427, 0.9339], ["O", 0.4184, 0.0739, 0.9203], ["O", 0.9409, 0.243, 0.7964], ["Si", 0.6577, 0.6226, 0.8634], ["N", 0.4837, 0.995, 0.6322], ["Si", 0.5721, 0.0016, 0.7743], ["O", 0.3543, 0.4353, 0.7613], ["O", 0.11, 0.4886, 0.823], ["O", 0.1514, 0.2951, 0.9639], ["Si", 0.0693, 0.2548, 0.8761], ["O", 0.1936, 0.1811, 0.6762], ["O", 0.6948, 0.353, 0.9664], ["Si", 0.2176, 0.8868, 0.8475], ["Si", 0.3349, 0.0039, 0.6439], ["Si", 0.4151, 0.1313, 0.8083], ["N", 0.3117, 0.3102, 0.9177], ["Si", 0.3604, 0.4632, 0.8971], ["O", 0.0562, 0.8634, 0.8505], ["Si", 0.866, 0.1975, 0.9282], ["O", 0.7961, 0.6366, 0.9648], ["O", 0.9954, 0.5086, 0.6276], ["N", 0.7935, 0.7575, 0.8828], ["N", 0.7001, 0.1484, 0.7578], ["O", 0.3341, 0.0377, 0.678], ["Si", 0.7068, 0.4325, 0.8193], ["O", 0.8301, 0.72, 0.6306], ["Si", 0.0026, 0.5226, 0.9309], ["Si", 0.119, 0.5665, 0.7431], ["O", 0.8541, 0.0737, 0.7222], ["Ta", 0.2549, 0.8683, 0.9201], ["O", 0.1908, 0.8513, 0.9617], ["O", 0.2187, 0.7749, 0.8237], ["O", 0.1587, 0.3205, 0.6307], ["O", 0.4771, 0.478, 0.9669], ["O", 0.6305, 0.8473, 0.6325], ["Ta", 0.4287, 0.6541, 0.7609], ["O", 0.6121, 0.7976, 0.9616], ["N", 0.4375, 0.855, 0.925], ["O", 0.4928, 0.8528, 0.7539], ["O", 0.2985, 0.1591, 0.7902], ["O", 0.2597, 0.8596, 0.8789], ["N", 0.8511, 0.8282, 0.788], ["O", 0.1423, 0.6577, 0.9179], ["O", 0.4932, 0.5098, 0.8745], ["O", 0.7155, 0.3529, 0.6327], ["O", 0.8623, 0.5333, 0.9213], ["Ta", 0.7539, 0.8748, 0.8163], ["O", 0.8501, 0.171, 0.963], ["Si", 0.8132, 0.7515, 0.6642], ["O", 0.3366, 0.1458, 0.6287], ["O", 0.0786, 0.4869, 0.6755], ["Si", 0.9528, 0.3418, 0.8246], ["O", 0.2069, 0.4191, 0.881], ["O", 0.4819, 0.3272, 0.6779], ["O", 0.952, 0.271, 0.8556], ["O", 0.2737, 0.5904, 0.7316], ["O", 0.9635, 0.3655, 0.9188], ["Si", 0.4357, 0.3467, 0.9437], ["Si", 0.0847, 0.1797, 0.6523], ["O", 0.5058, 0.494, 0.631], ["Ta", 0.8944, 0.5969, 0.7082], ["O", 0.7126, 0.5195, 0.848], ["Si", 0.5394, 0.0354, 0.9316], ["O", 0.3279, 0.1857, 0.7239], ["O", 0.9599, 0.1874, 0.6723], ["O", 0.7267, 0.5273, 0.7899], ["O", 0.6259, 0.7016, 0.8349], ["O", 0.3271, 0.6515, 0.9662], ["N", 0.4123, 0.7954, 0.6762], ["O", 0.3589, 0.6527, 0.7979], ["Si", 0.8258, 0.0414, 0.6888], ["O", 0.8691, 0.9827, 0.8464], ["Ta", 0.8925, 0.2094, 0.7553], ["Ta", 0.9681, 0.9312, 0.8771], ["O", 0.1154, 0.973, 0.9123], ["O", 0.1899, 0.8606, 0.6306], ["O", 0.8089, 0.4185, 0.6882]]}, "structure_after_r2scan": {"lattice_angstrom": [[9.228, 5.328, 0.0], [-9.228, 5.328, 0.0], [0.0, 0.0, 46.024]], "sites_fractional": [["Si", 0.9987, 0.5027, 0.5932], ["Si", 0.169, 0.8379, 0.5957], ["Si", 0.002, 0.0064, 0.5953], ["Si", 0.1656, 0.333, 0.5944], ["Si", 0.3255, 0.6608, 0.5958], ["Si", 0.3356, 0.1659, 0.5937], ["Si", 0.4986, 0.4978, 0.5958], ["Si", 0.6573, 0.8351, 0.5972], ["Si", 0.4988, 0.9998, 0.5952], ["Si", 0.6723, 0.3364, 0.5965], ["Si", 0.8318, 0.6761, 0.5971], ["Si", 0.8315, 0.1697, 0.5933], ["C", 0.1651, 0.6695, 0.5818], ["C", 0.3339, 1.0, 0.5804], ["C", 0.1688, 0.1688, 0.581], ["C", 0.3329, 0.4989, 0.582], ["C", 0.4936, 0.8307, 0.582], ["C", 0.5035, 0.3345, 0.5824], ["C", 0.6632, 0.6697, 0.5834], ["C", 0.8301, 0.9994, 0.5828], ["C", 0.6646, 0.1677, 0.5813], ["C", 0.8324, 0.5071, 0.5824], ["C", 0.0007, 0.8375, 0.5831], ["C", 0.0005, 0.3355, 0.5806], ["Si", 0.1668, 0.6677, 0.5406], ["Si", 0.3335, 0.9995, 0.5402], ["Si", 0.1671, 0.1669, 0.5403], ["Si", 0.3335, 0.4998, 0.5408], ["Si", 0.4986, 0.8325, 0.5409], ["Si", 0.5012, 0.3334, 0.5409], ["Si", 0.6659, 0.6674, 0.5414], ["Si", 0.8322, 0.9991, 0.5411], ["Si", 0.6656, 0.1668, 0.5405], ["Si", 0.8326, 0.5015, 0.541], ["Si", 0.0002, 0.8339, 0.5412], ["Si", 0.0003, 0.3336, 0.5401], ["C", 0.1667, 0.5, 0.5272], ["C", 0.3333, 0.8333, 0.5272], ["C", 0.1667, 1.0, 0.5272], ["C", 0.3333, 0.3333, 0.5272], ["C", 0.5, 0.6667, 0.5272], ["C", 0.5, 0.1667, 0.5272], ["C", 0.6667, 0.5, 0.5272], ["C", 0.8333, 0.8333, 0.5272], ["C", 0.6667, 1.0, 0.5272], ["C", 0.8333, 0.3333, 0.5272], ["C", 0.0, 0.6667, 0.5272], ["C", 0.0, 0.1667, 0.5272], ["Si", 0.1667, 0.5, 0.486], ["Si", 0.3333, 0.8333, 0.486], ["Si", 0.1667, 1.0, 0.486], ["Si", 0.3333, 0.3333, 0.486], ["Si", 0.5, 0.6667, 0.486], ["Si", 0.5, 0.1667, 0.486], ["Si", 0.6667, 0.5, 0.486], ["Si", 0.8333, 0.8333, 0.486], ["Si", 0.6667, 1.0, 0.486], ["Si", 0.8333, 0.3333, 0.486], ["Si", 0.0, 0.6667, 0.486], ["Si", 0.0, 0.1667, 0.486], ["C", 0.1667, 0.6667, 0.4723], ["C", 0.3333, 0.0, 0.4723], ["C", 0.1667, 0.1667, 0.4723], ["C", 0.3333, 0.5, 0.4723], ["C", 0.5, 0.8333, 0.4723], ["C", 0.5, 0.3333, 0.4723], ["C", 0.6667, 0.6667, 0.4723], ["C", 0.8333, 0.0, 0.4723], ["C", 0.6667, 0.1667, 0.4723], ["C", 0.8333, 0.5, 0.4723], ["C", 0.0, 0.8333, 0.4723], ["C", 0.0, 0.3333, 0.4723], ["Si", 0.1667, 0.6667, 0.4313], ["Si", 0.3333, 0.0, 0.4313], ["Si", 0.1667, 0.1667, 0.4313], ["Si", 0.3333, 0.5, 0.4313], ["Si", 0.5, 0.8333, 0.4313], ["Si", 0.5, 0.3333, 0.4313], ["Si", 0.6667, 0.6667, 0.4313], ["Si", 0.8333, 0.0, 0.4313], ["Si", 0.6667, 0.1667, 0.4313], ["Si", 0.8333, 0.5, 0.4313], ["Si", 0.0, 0.8333, 0.4313], ["Si", 0.0, 0.3333, 0.4313], ["C", 1.0, 0.5, 0.4178], ["C", 0.1667, 0.8333, 0.4178], ["C", 0.0, 0.0, 0.4178], ["C", 0.1667, 0.3333, 0.4178], ["C", 0.3333, 0.6667, 0.4178], ["C", 0.3333, 0.1667, 0.4178], ["C", 0.5, 0.5, 0.4178], ["C", 0.6667, 0.8333, 0.4178], ["C", 0.5, 1.0, 0.4178], ["C", 0.6667, 0.3333, 0.4178], ["C", 0.8333, 0.6667, 0.4178], ["C", 0.8333, 0.1667, 0.4178], ["Si", 1.0, 0.5, 0.3766], ["Si", 0.1667, 0.8333, 0.3766], ["Si", 0.0, 0.0, 0.3766], ["Si", 0.1667, 0.3333, 0.3766], ["Si", 0.3333, 0.6667, 0.3766], ["Si", 0.3333, 0.1667, 0.3766], ["Si", 0.5, 0.5, 0.3766], ["Si", 0.6667, 0.8333, 0.3766], ["Si", 0.5, 1.0, 0.3766], ["Si", 0.6667, 0.3333, 0.3766], ["Si", 0.8333, 0.6667, 0.3766], ["Si", 0.8333, 0.1667, 0.3766], ["C", 0.1667, 0.6667, 0.3629], ["C", 0.3333, 0.0, 0.3629], ["C", 0.1667, 0.1667, 0.3629], ["C", 0.3333, 0.5, 0.3629], ["C", 0.5, 0.8333, 0.3629], ["C", 0.5, 0.3333, 0.3629], ["C", 0.6667, 0.6667, 0.3629], ["C", 0.8333, 0.0, 0.3629], ["C", 0.6667, 0.1667, 0.3629], ["C", 0.8333, 0.5, 0.3629], ["C", 0.0, 0.8333, 0.3629], ["C", 0.0, 0.3333, 0.3629], ["H", 0.1667, 0.6667, 0.3397], ["H", 0.3333, 0.0, 0.3397], ["H", 0.1667, 0.1667, 0.3397], ["H", 0.3333, 0.5, 0.3397], ["H", 0.5, 0.8333, 0.3397], ["H", 0.5, 0.3333, 0.3397], ["H", 0.6667, 0.6667, 0.3397], ["H", 0.8333, 0.0, 0.3397], ["H", 0.6667, 0.1667, 0.3397], ["H", 0.8333, 0.5, 0.3397], ["H", 0.0, 0.8333, 0.3397], ["H", 0.0, 0.3333, 0.3397], ["Si", 0.0024, 0.5021, 0.0008], ["Si", 0.1718, 0.8342, 0.9974], ["Si", 0.0014, 0.9964, 0.9996], ["Si", 0.1632, 0.3234, 0.9986], ["Si", 0.3297, 0.6611, 0.0014], ["Si", 0.3373, 0.1683, 0.0009], ["Si", 0.4945, 0.4939, 0.0021], ["Si", 0.6538, 0.8226, 0.9973], ["Si", 0.5071, 0.0053, 0.001], ["Si", 0.6738, 0.3347, 0.002], ["Si", 0.8267, 0.6605, 0.0003], ["Si", 0.8362, 0.1667, 0.9992], ["C", 0.1675, 0.6681, 0.0137], ["C", 0.3358, 0.0006, 0.0128], ["C", 0.1672, 0.1621, 0.0141], ["C", 0.3281, 0.4935, 0.0143], ["C", 0.4975, 0.8323, 0.0135], ["C", 0.5035, 0.3318, 0.0147], ["C", 0.6623, 0.6643, 0.0135], ["C", 0.8293, 0.9937, 0.0109], ["C", 0.673, 0.1687, 0.0148], ["C", 0.8365, 0.5015, 0.015], ["C", 0.9996, 0.8285, 0.0118], ["C", 0.0015, 0.3327, 0.0129], ["Si", 0.1668, 0.6675, 0.0545], ["Si", 0.3333, 0.9997, 0.0543], ["Si", 0.1668, 0.1661, 0.0547], ["Si", 0.3314, 0.4981, 0.0548], ["Si", 0.4999, 0.8332, 0.0545], ["Si", 0.5005, 0.3328, 0.0552], ["Si", 0.6658, 0.6669, 0.0545], ["Si", 0.8317, 0.9981, 0.0535], ["Si", 0.6684, 0.1674, 0.0551], ["Si", 0.8341, 0.5005, 0.0552], ["Si", 0.0002, 0.8321, 0.0538], ["Si", 0.0005, 0.3332, 0.0542], ["C", 0.1667, 0.5, 0.0683], ["C", 0.3333, 0.8333, 0.0683], ["C", 0.1667, 1.0, 0.0683], ["C", 0.3333, 0.3333, 0.0683], ["C", 0.5, 0.6667, 0.0683], ["C", 0.5, 0.1667, 0.0683], ["C", 0.6667, 0.5, 0.0683], ["C", 0.8333, 0.8333, 0.0683], ["C", 0.6667, 1.0, 0.0683], ["C", 0.8333, 0.3333, 0.0683], ["C", 0.0, 0.6667, 0.0683], ["C", 0.0, 0.1667, 0.0683], ["Si", 0.1667, 0.5, 0.1094], ["Si", 0.3333, 0.8333, 0.1094], ["Si", 0.1667, 1.0, 0.1094], ["Si", 0.3333, 0.3333, 0.1094], ["Si", 0.5, 0.6667, 0.1094], ["Si", 0.5, 0.1667, 0.1094], ["Si", 0.6667, 0.5, 0.1094], ["Si", 0.8333, 0.8333, 0.1094], ["Si", 0.6667, 1.0, 0.1094], ["Si", 0.8333, 0.3333, 0.1094], ["Si", 0.0, 0.6667, 0.1094], ["Si", 0.0, 0.1667, 0.1094], ["C", 0.1667, 0.6667, 0.1231], ["C", 0.3333, 0.0, 0.1231], ["C", 0.1667, 0.1667, 0.1231], ["C", 0.3333, 0.5, 0.1231], ["C", 0.5, 0.8333, 0.1231], ["C", 0.5, 0.3333, 0.1231], ["C", 0.6667, 0.6667, 0.1231], ["C", 0.8333, 0.0, 0.1231], ["C", 0.6667, 0.1667, 0.1231], ["C", 0.8333, 0.5, 0.1231], ["C", 0.0, 0.8333, 0.1231], ["C", 0.0, 0.3333, 0.1231], ["Si", 0.1667, 0.6667, 0.1641], ["Si", 0.3333, 0.0, 0.1641], ["Si", 0.1667, 0.1667, 0.1641], ["Si", 0.3333, 0.5, 0.1641], ["Si", 0.5, 0.8333, 0.1641], ["Si", 0.5, 0.3333, 0.1641], ["Si", 0.6667, 0.6667, 0.1641], ["Si", 0.8333, 0.0, 0.1641], ["Si", 0.6667, 0.1667, 0.1641], ["Si", 0.8333, 0.5, 0.1641], ["Si", 0.0, 0.8333, 0.1641], ["Si", 0.0, 0.3333, 0.1641], ["C", 1.0, 0.5, 0.1777], ["C", 0.1667, 0.8333, 0.1777], ["C", 0.0, 0.0, 0.1777], ["C", 0.1667, 0.3333, 0.1777], ["C", 0.3333, 0.6667, 0.1777], ["C", 0.3333, 0.1667, 0.1777], ["C", 0.5, 0.5, 0.1777], ["C", 0.6667, 0.8333, 0.1777], ["C", 0.5, 1.0, 0.1777], ["C", 0.6667, 0.3333, 0.1777], ["C", 0.8333, 0.6667, 0.1777], ["C", 0.8333, 0.1667, 0.1777], ["Si", 1.0, 0.5, 0.2188], ["Si", 0.1667, 0.8333, 0.2188], ["Si", 0.0, 0.0, 0.2188], ["Si", 0.1667, 0.3333, 0.2188], ["Si", 0.3333, 0.6667, 0.2188], ["Si", 0.3333, 0.1667, 0.2188], ["Si", 0.5, 0.5, 0.2188], ["Si", 0.6667, 0.8333, 0.2188], ["Si", 0.5, 1.0, 0.2188], ["Si", 0.6667, 0.3333, 0.2188], ["Si", 0.8333, 0.6667, 0.2188], ["Si", 0.8333, 0.1667, 0.2188], ["C", 0.1667, 0.6667, 0.2325], ["C", 0.3333, 0.0, 0.2325], ["C", 0.1667, 0.1667, 0.2325], ["C", 0.3333, 0.5, 0.2325], ["C", 0.5, 0.8333, 0.2325], ["C", 0.5, 0.3333, 0.2325], ["C", 0.6667, 0.6667, 0.2325], ["C", 0.8333, 0.0, 0.2325], ["C", 0.6667, 0.1667, 0.2325], ["C", 0.8333, 0.5, 0.2325], ["C", 0.0, 0.8333, 0.2325], ["C", 0.0, 0.3333, 0.2325], ["H", 0.1667, 0.6667, 0.2558], ["H", 0.3333, 0.0, 0.2558], ["H", 0.1667, 0.1667, 0.2558], ["H", 0.3333, 0.5, 0.2558], ["H", 0.5, 0.8333, 0.2558], ["H", 0.5, 0.3333, 0.2558], ["H", 0.6667, 0.6667, 0.2558], ["H", 0.8333, 0.0, 0.2558], ["H", 0.6667, 0.1667, 0.2558], ["H", 0.8333, 0.5, 0.2558], ["H", 0.0, 0.8333, 0.2558], ["H", 0.0, 0.3333, 0.2558], ["Si", 0.4945, 0.4796, 0.6659], ["O", 0.9108, 0.6858, 0.6837], ["O", 0.4547, 0.0031, 0.7852], ["O", 0.6443, 0.6172, 0.6765], ["Si", 0.4543, 0.7176, 0.9425], ["O", 0.6844, 0.0171, 0.6772], ["O", 0.6546, 0.9367, 0.8023], ["Si", 0.7357, 0.4898, 0.9451], ["Si", 0.5524, 0.9077, 0.6555], ["O", 0.7825, 0.5503, 0.7374], ["O", 0.0183, 0.0014, 0.9642], ["O", 0.5592, 0.5692, 0.7534], ["O", 0.8294, 0.1862, 0.6284], ["O", 0.2919, 0.6269, 0.6305], ["O", 0.5714, 0.2342, 0.8207], ["N", 0.9782, 0.1484, 0.9118], ["Ta", 0.8648, 0.3443, 0.6533], ["O", 0.1024, 0.115, 0.8685], ["O", 0.0424, 0.1046, 0.7637], ["O", 0.5465, 0.0409, 0.9672], ["O", 0.7002, 0.121, 0.9175], ["O", 0.0159, 0.0328, 0.6307], ["O", 0.1929, 0.604, 0.7747], ["O", 0.8473, 0.8929, 0.6768], ["O", 0.8534, 0.393, 0.8225], ["O", 0.3501, 0.1897, 0.9646], ["Si", 0.2428, 0.6087, 0.8093], ["O", 0.0066, 0.5167, 0.9658], ["Ta", 0.2375, 0.2049, 0.76], ["O", 0.077, 0.6606, 0.7297], ["O", 0.587, 0.4157, 0.9266], ["O", 0.3582, 0.4938, 0.6768], ["O", 0.4177, 0.5921, 0.9186], ["Ta", 0.2699, 0.6075, 0.672], ["Si", 0.3291, 0.1803, 0.6896], ["O", 0.9842, 0.3936, 0.7398], ["Si", 0.7182, 0.5938, 0.7667], ["O", 0.3135, 0.0097, 0.8315], ["Ta", 0.1249, 0.132, 0.9337], ["O", 0.4196, 0.0697, 0.9212], ["O", 0.9493, 0.2406, 0.7961], ["Si", 0.6588, 0.6035, 0.8631], ["N", 0.4863, 0.9937, 0.6331], ["Si", 0.5813, 0.971, 0.7746], ["O", 0.2733, 0.3907, 0.7611], ["O", 0.129, 0.465, 0.825], ["O", 0.1496, 0.2859, 0.9639], ["Si", 0.0618, 0.2349, 0.8778], ["O", 0.1872, 0.1724, 0.6754], ["O", 0.6955, 0.3512, 0.9666], ["Si", 0.2335, 0.853, 0.8469], ["Si", 0.3378, 0.0044, 0.6444], ["Si", 0.4261, 0.1058, 0.807], ["N", 0.311, 0.2997, 0.9182], ["Si", 0.3585, 0.4515, 0.8974], ["O", 0.062, 0.799, 0.8502], ["Si", 0.8661, 0.1999, 0.9293], ["O", 0.7934, 0.6333, 0.9653], ["O", 0.9921, 0.4938, 0.6287], ["N", 0.8003, 0.7429, 0.881], ["N", 0.7125, 0.1142, 0.7571], ["O", 0.3372, 0.0392, 0.6786], ["Si", 0.7052, 0.4, 0.8209], ["O", 0.8305, 0.7055, 0.6323], ["Si", 0.0018, 0.5241, 0.9309], ["Si", 0.1292, 0.5539, 0.7424], ["O", 0.8863, 0.0769, 0.7202], ["Ta", 0.2566, 0.8665, 0.9203], ["O", 0.1935, 0.8484, 0.9619], ["O", 0.2625, 0.7478, 0.8256], ["O", 0.156, 0.3184, 0.6303], ["O", 0.4735, 0.4719, 0.9672], ["O", 0.6301, 0.8422, 0.6327], ["Ta", 0.4121, 0.6118, 0.7592], ["O", 0.6087, 0.7888, 0.962], ["N", 0.4395, 0.8504, 0.9258], ["O", 0.5035, 0.8157, 0.7558], ["O", 0.3429, 0.1741, 0.7882], ["O", 0.2902, 0.8642, 0.8788], ["N", 0.8044, 0.7603, 0.7798], ["O", 0.1415, 0.6568, 0.9169], ["O", 0.4947, 0.5008, 0.8755], ["O", 0.7069, 0.3448, 0.6322], ["O", 0.8612, 0.5345, 0.9216], ["Ta", 0.756, 0.8355, 0.8115], ["O", 0.8498, 0.1728, 0.9638], ["Si", 0.8071, 0.7324, 0.6662], ["O", 0.34, 0.1457, 0.6289], ["O", 0.0532, 0.5121, 0.6807], ["Si", 0.963, 0.3308, 0.8254], ["O", 0.2048, 0.3984, 0.8802], ["O", 0.4722, 0.3308, 0.6801], ["O", 0.9477, 0.2462, 0.8556], ["O", 0.2739, 0.5797, 0.7249], ["O", 0.9609, 0.3665, 0.919], ["Si", 0.4347, 0.3401, 0.9444], ["Si", 0.0837, 0.1762, 0.6511], ["O", 0.4957, 0.4818, 0.6309], ["Ta", 0.9028, 0.5454, 0.7086], ["O", 0.7024, 0.49, 0.8484], ["Si", 0.5404, 0.0298, 0.9322], ["O", 0.3049, 0.173, 0.7242], ["O", 0.9588, 0.1853, 0.6705], ["O", 0.6921, 0.4683, 0.7899], ["O", 0.6305, 0.6806, 0.8344], ["O", 0.3249, 0.6465, 0.9664], ["N", 0.412, 0.7936, 0.6768], ["O", 0.3952, 0.6152, 0.8003], ["Si", 0.8365, 0.0331, 0.6879], ["O", 0.9136, 0.9368, 0.8351], ["Ta", 0.9056, 0.1921, 0.7556], ["Ta", 0.9833, 0.8939, 0.8721], ["O", 0.1136, 0.9534, 0.9109], ["O", 0.1917, 0.8609, 0.6315], ["O", 0.785, 0.3604, 0.6892]]}, "definitions": "The barrier for holes is the channel's valence edge less the insulator's, and that for electrons is the insulator's conduction edge less the channel's. By our own rule, the glass's valence edge passes over one filled level for every 20 anions, which in oxides usually puts it 0.2 to 0.7 eV under the highest, and with nitrogen can put it further. Its conduction edge passes over up to as many empty levels that are spread over fewer than ten atoms.", "run_times": ["r²SCAN and HSE06 on the channel's crystal (8 atoms): 8 s on 16 vCPUs (Intel Xeon).", "melt, quench and vibrations of the glass with PET-MAD, 6 runs (110 atoms): 2,217 to 2,674 s each on 4 vCPUs (AMD EPYC).", "r²SCAN relaxation of the glass in the DFT code, 6 runs (110 atoms): 264 to 508 s each on 16 vCPUs (AMD EPYC, Intel Xeon).", "levels of the glass in the DFT code, once with HSE06 and twice with dielectric-dependent PBE0, 6 runs (110 atoms): 208 to 388 s each on 16 vCPUs (AMD EPYC, Intel Xeon).", "melt and quench of the insulator on the channel with PET-MAD, 10 runs (283 atoms): 765 to 2,012 s each on 16 vCPUs (AMD EPYC, Intel Xeon).", "r²SCAN relaxation of the stack in the DFT code, 10 runs (379 atoms): 174 to 486 s each on 16 vCPUs (AMD EPYC, Intel Xeon)."]}